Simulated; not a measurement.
{"formula": "Bi4Ti3O12", "space_group": "Pc", "property": "refractive index and optical absorption", "method": {"name": "r²SCAN with spin–orbit coupling, by independent particles, with the shift that would give HSE06's gap without the coupling, and without excitons, local fields or phonons", "program": "dft", "known_error": "In our tests it missed 15 measured gaps of compounds of Tl, Pb or Bi by 0.4 eV on average, mostly too low, and eight refractive indices were 4% too high."}, "notes": ["Each transition is smeared by 0.1 eV, which limits how well an onset is placed.", "The onsets share the error of HSE06's gap. In our tests on 25 oxides of early transition metals to which it gave 2 to 4 eV, HSE06 missed the measured gap, mostly an edge of absorption, by 0.4 eV on average, and was usually too wide.", "The remaining notes are on the crystal's structure and ground state.", "With spin–orbit coupling a gap in r²SCAN is usually too narrow, so it needn't be nearer the real one than the gap without."], "caution": "The crystal's structure or ground state is in some doubt; see the notes after the results.", "values": {"refractive_index_at_long_wavelengths": 2.42, "electronic_permittivity": 5.86, "refractive_index_at_589_nm": 2.52, "refractive_index_at_589_nm_by_polarisation": {"at 30° from c": 2.49, "at 20° from a": 2.5, "along b": 2.57}, "birefringence_at_long_wavelengths": 0.063, "birefringence_at_589_nm": 0.076, "abbe_number": 20, "onset_of_direct_absorption_at_1_per_μm_eV": 4.01, "onset_above_band_gap_eV": 0.32, "onset_of_direct_absorption_at_10_per_μm_eV": 4.31, "direct_absorption_at_589_nm_per_μm": 0, "efficiency_of_an_ideal_solar_cell_0.5_μm_thick_by_direct_absorption_percent": 0.1}, "measured": ["Measured on Bi4Ti3O12 (phase not stated): refractive index 2.59 (single crystal).", "Measured on Bi4Ti3O12 (phase not stated): refractive index 2.6725 (at 589 nm)."], "structure": {"cell": {"a": 16.789, "b": 5.41, "c": 5.464, "beta": 99.33}, "sites": [["Bi", "2a", 0, 0.227, 0], ["Bi", "2a", 0.154, 0.2712, 0.5815], ["Bi", "2a", 0.4459, 0.2464, 0.7437], ["Bi", "2a", 0.7114, 0.25, 0.8803], ["Ti", "2a", 0.3225, 0.2508, 0.2317], ["Ti", "2a", 0.5814, 0.2524, 0.3573], ["Ti", "2a", 0.8346, 0.252, 0.49], ["O", "2a", 0.0782, 0.4896, 0.8176], ["O", "2a", 0.0784, 0.01, 0.3177], ["O", "2a", 0.2183, 0.3041, 0.1861], ["O", "2a", 0.3347, 0.0352, 0.5378], ["O", "2a", 0.3584, 0.4838, 1.0006], ["O", "2a", 0.4656, 0.1856, 0.348], ["O", "2a", 0.5661, 0.4633, 0.6677], ["O", "2a", 0.6004, 0.0267, 0.1244], ["O", "2a", 0.6983, 0.3229, 0.4671], ["O", "2a", 0.8001, 0.0282, 0.2177], ["O", "2a", 0.8276, 0.4515, 0.8026], ["O", "2a", 0.9397, 0.191, 0.5527]], "relaxed_in": "r²SCAN", "starting_structure": "a calculated one from the Materials Project"}, "ground_state": {"method": "r²SCAN", "program": "dft", "energy_above_hull_meV_per_atom": 0, "magnetic_order": "none"}, "notes_on_the_results": {"notes": ["Every transition is moved up by 1.10 eV, which without the coupling would make the least direct gap 3.98 eV, as in HSE06. The coupling narrows r²SCAN's least direct gap by 0.14 eV, to 2.74 eV, which the shift makes 3.84 eV. It narrows r²SCAN's band gap by 0.15 eV, and the same change turns the 3.83 eV in HSE06 into 3.69 eV.", "Some polarisation reaches 1 per μm at 3.95 eV, and at 4.06 eV all of them do, a spread of 0.11 eV. The first polarisation lies along a and the last perpendicular to the ab plane, 90° apart.", "Up to 11 eV, the mean ε₂, smoothed, has peaks of 11 at 5.7 eV and 7.5 at 8.7 eV.", "Without the coupling, by the same functional and shift, absorption would reach 1 per μm at 4.17 eV, which is 0.34 eV above its band gap of 3.83 eV; the spread between polarisations would be 0.18 eV; the index at 589 nm would be 2.46; the Abbe number would be 22.6; a film's efficiency would be 0.0%.", "HSE06's own gap with the coupling is 3.42 eV, where this spectrum takes 3.69.", "The remaining notes are on the crystal's structure and ground state.", "The ground state's band edges weren't searched for again with spin–orbit coupling, so its gap with that may be too wide.", "Without spin–orbit coupling, a wide gap in r²SCAN of an oxide of Bi is typically within about 10% of the measured edge of absorption."]}, "run_times": {"this_property": ["r²SCAN single point (38 atoms, 24 k-points): 41 s on 4 vCPUs (AMD EPYC).", "HSE06 single point with band energies (38 atoms, 30 k-points, bands at 4 k-points): 99 s on 32 vCPUs (AMD EPYC).", "r²SCAN+SOC single point with band energies (38 atoms, 24 k-points, with a search for the band edges over many further k-points): 54 s on 16 vCPUs (AMD EPYC).", "r²SCAN+SOC single point with independent-particle optics (38 atoms, 50 k-points, 400-point k-mesh for the optics, 276 empty bands): 89 min on 32 vCPUs (AMD EPYC).", "r²SCAN single point with independent-particle optics, 2 runs (38 atoms, 138 empty bands): 10 min (40 k-points) and 11 min (50 k-points, 400-point k-mesh for the optics) on 16 vCPUs (AMD EPYC).", "Together these used 54 vCPU-hours."]}}